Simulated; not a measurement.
{"defect": "a dangling bond on Ga, backed by two As and one O", "passivant": "NH₂", "place": "0.3 Å into the In₀.₅Ga₀.₅As from interface 2, the lower cation-terminated (001) face of In₀.₅Ga₀.₅As under Al₂O₃", "stack": "Al₂O₃ on cation-terminated In₀.₅Ga₀.₅As(001)", "series": ["one dangling bond's passivants (at H122, a dangling bond on Ga, backed by two As and one O) in a stack of Al₂O₃ on cation-terminated In₀.₅Ga₀.₅As(001), by the passivant", "NH₂ on the dangling bonds in a stack of Al₂O₃ on cation-terminated In₀.₅Ga₀.₅As(001)"], "model": "The clean cell has 262 atoms and is 11.8 × 11.7 Å in the plane. It repeats 19 Å of In₀.₅Ga₀.₅As and 13 Å of amorphous Al₂O₃, with no vacuum. The cell is a periodic stack of 19 Å of In₀.₅Ga₀.₅As(001), at its own r²SCAN lattice in the plane, and 13 Å of amorphous Al₂O₃, of about 3.2 g/cm³. The alloy is ordered, with In and Ga in alternate planes that are normal to the interface. The channel's two faces have 19 In–O, 14 Ga–O and 2 Ga–H bonds. The film has just enough oxygen to close every shell. The learned potentials NEP89 and PET-MAD melted the film and cooled it over about 140 ps, with restraints that kept the faces' chosen bonds, the layers and a small dipole, and kept it from crystallising. It was chosen from several such quenches for a clean gap and a weak field in the channel, in r²SCAN. r²SCAN made and undid 12 defects in it, to let it settle, and relaxed its atoms and its period. A real interface has many local structures, and this is only one model. The disorder of so small a cell leaves a built-in field of about 0.5 V/nm in the film, in HSE06, which shifts its levels with depth.", "method": "Plane-wave PAW DFT in our DFT code, with waves that fade out about a cutoff of 510 eV and end at 561, the one k-point (¼, ¼, ¼) and 0.01 eV of Gaussian smearing. The meta-GGA r²SCAN and the screened hybrid HSE06 each relaxed all the atoms, at a fixed lattice. The learned potential PET-MAD, which knows no charge, relaxed 11 starts of the bare defect and 64 with the passivant, and proposed their forms. Rough neutral single points, and then the relaxed states' orbitals, suggested which charges could be stable with the Fermi level between about -1.6 and 2.5 eV on HSE06's scale below. No charge past ±4 was tried, nor past ±2 in a cell that differs from the clean one only by an O atom or an added H. r²SCAN relaxed the likeliest forms, and any that were built by rule, with the charge +1, 0 or −1 when bare and 0 with the passivant. In each charge that the passivated one held, it also relaxed any new form among the lowest two that another learned potential found from those forms and 32 or more distortions. For the passivated defect that search had two rounds, whose starts and forms are counted together, repeats included. The second had more and other distortions, and handed up to twice as many forms to r²SCAN. HSE06 relaxed the lowest of them, and further starts. Each charge's lowest state was then solved again with a free spin and a search for lower electronic states. A charge counts only if it stays at the defect, and its periodic images are removed by this study's own solution of Komsa and Pasquarello's model for layered dielectrics. The single points are only of the charges that HSE06 holds. So small a cell can't show a shallow level. A layer's band edges are calculated apart, in the same functional on a k-mesh, and lined up by the potential at its inner atoms. They are the bulk material's, and lack a thin layer's confinement, though a monolayer's are those of the lone sheet. A crystal's have r²SCAN's shift from spin–orbit coupling, which nothing else has, and a glass's lie in the tails of its bands. No energy has vibrations or temperature.", "known_errors": "Against 10 measured activation energies of H₂'s reaction with dangling bonds and of the H's loss, with zero-point terms, HSE06 was 0.35 eV off on average (16% of their size). That missed our marks, but beat predicting no change between like cases. The others' mean misses were: HISS 0.36 eV (17%), r²SCAN 0.39 eV (18%). At the Si and Ge of a channel, its barriers counted from H₂ in the gas were on average 0.33 eV too low (21%), and its energies to free an H atom 0.48 eV too high (18%). Some of the measured barriers count from H₂ dissolved in the oxide, which could move that first error by 0.1 eV (6%) either way. Those are all in Si, SiGe, SiC or SiO₂, and no other material's, passivant's or step's energy was checked. r²SCAN's anharmonic X–H stretches were on average 2.6% from 12 measured ones, some of them on free surfaces. That failed our check, as it did no better between like cases than predicting no change. Against 10 measured levels of dangling bonds at Si and SiC under SiO₂, HSE06 was 0.58 eV off on average (28% of the gap). That failed our check, as it did no better between like cases than predicting no change. On Si its +1/0 levels were on average 0.31 eV too low (28%), and its 0/−1 levels 0.13 eV too high (12%). On SiC those of a C adatom over a second-layer C, which may not be the measured centre, were 2.01 eV too high (62%). Against 46 measured levels of main-group defects in bulk crystals, placed in the middle of such stacks' channels, HSE06 gave a value for 43, and was 0.13 eV off on average (7% of the gap). That missed our marks, but beat predicting no change between like cases. Against 24 measured levels of transition metals placed likewise, HSE06 was 0.18 eV off on average (13% of the gap). That passed our check. Against 9 measured levels in insulators, which are less surely assigned, HSE06 gave a value for 7, and was 0.54 eV off on average (8% of the insulator's calculated gap), mostly too low. That missed our marks, but beat predicting no change between like cases. Against 36 measured valence offsets at insulators, HSE06 was 0.73 eV off on average (36% of their size), mostly too low. That missed our marks, but beat predicting no change between like cases. HSE06's isotropic hyperfine couplings were a median of 22% from 9 measured ones. That missed our marks, but beat predicting no change between like cases. This stack's HSE06 barrier for holes from In₀.₅Ga₀.₅As into amorphous Al₂O₃, as a mean over its interfaces, is 0.50 eV (19%) under one laboratory's measurement. This stack's HSE06 barrier for electrons from the valence edge of In₀.₅Ga₀.₅As into amorphous Al₂O₃, as a mean over its interfaces, is 0.08 eV (2%) under the median of 2 laboratories' measurements. A 4×4 k-mesh moved r²SCAN's formation energies of seven defects by up to 0.03 eV (about 1%) in a stack on Si that is 12 Å wide, and a Si vacancy's by 0.18 eV (about 5%) in one of 11 Å. The search for forms had one round unless the method says two, and it can miss a lower one, above all in a glass. After one round, a harder search put some charge over 0.1 eV lower in r²SCAN in 18 of 70 random defects, by 0.55 eV on average (19% of those formation energies) and up to 1.3. After two, a third round did so in 8 of 50 others, by 0.47 eV on average (23% of those formation energies) and up to 1.0. A state with fewer than two unpaired electrons had our DFT code's light search for lower electronic states, and its standard one lowered none of 180 such states. In 139 defects, VASP's r²SCAN levels on the same structures differed by 0.02 eV on average (0.8% of the first layer's HSE06 gap). In 73 cases drawn at random, a wider search from another seed found a passivated form over 0.1 eV lower in r²SCAN for 21, by up to 3.44 eV (74% of its binding energy). In 69 cases, VASP's r²SCAN binding energy on the same structures differed by 0.03 eV on average (0.5%).", "notes": ["The stack was built round an H atom at this site, so a larger passivant may have less room than one that was there as the insulator grew.", "In each charge the search preferred forms in which the passivant stays as a cap on that atom. One with other bonds can be lower.", "In HSE06 the passivant isn't only a cap, as it also bonds to other atoms: in charge 0, Al258. Such a charge's energies aren't those of one bond.", "Bare: In charge −1 it lies 0.8 Å into the amorphous Al₂O₃ from interface 2, the lower cation-terminated (001) face of In₀.₅Ga₀.₅As under Al₂O₃.", "Bare: At a level outside the gap of In₀.₅Ga₀.₅As, one of the two charges would in time give its carrier to those bands. It stays at the defect here, since this thin cell's gap is wider or its own atoms hold it.", "With the passivant: No other charge was run, as no form had an orbital at the defect that could take one in that range. This cell can't show a shallow level.", "With the passivant: The defect may have further levels in its own layer's wider gap, since a charge whose orbital lies in the bands of In₀.₅Ga₀.₅As can't be kept on it here."], "conventions": "Edges, levels and orbitals count from each functional's own valence edge of In₀.₅Ga₀.₅As, where that layer comes nearest to the bare defect. A built-in field makes that edge vary with depth, which moves any energy that changes the charge. A binding energy is what it takes to remove the passivant, and a reaction energy is negative where passivation gives energy off. An energy at an edge or at mid-gap has the Fermi level there in In₀.₅Ga₀.₅As, and each defect in its lowest held charge. Atoms keep their numbers in the clean stack, added ones follow those, and z runs across the layers. Each near atom is at its periodic image nearest the defect, so a bond may cross the cell's edge. An IAO charge is an atom's charge in our DFT code's intrinsic atomic orbitals.", "band_edges_eV": {"HSE06": {"In₀.₅Ga₀.₅As": {"valence": 0.0, "conduction": 0.52}, "amorphous Al₂O₃": {"valence": -1.93, "conduction": 3.51}}, "HISS": {"In₀.₅Ga₀.₅As": {"valence": 0.0, "conduction": 0.84}, "amorphous Al₂O₃": {"valence": -2.41, "conduction": 4.09}}, "TASK": {"In₀.₅Ga₀.₅As": {"valence": 0.0, "conduction": 0.83}, "amorphous Al₂O₃": {"valence": -1.45, "conduction": 4.66}}, "r²SCAN": {"In₀.₅Ga₀.₅As": {"valence": 0.0, "conduction": 0.19}, "amorphous Al₂O₃": {"valence": -1.32, "conduction": 3.05}}, "G₀W₀ from HSE06, in the bulk crystal, on HSE06's scale, with no like correction to the defect's levels": {"known_error": "G₀W₀'s edges aren't shown to be better than the hybrids'. It has no vertex terms or vibrations, its gap of Si is 1.41 eV, or 26% over the 1.12 measured at room temperature, and a start from r²SCAN made seven crystals' gaps 6 to 15% narrower.", "In₀.₅Ga₀.₅As": {"valence": -0.53, "conduction": 0.14}}}, "binding_energy_eV": {"against a free NH₂ radical": {"with both in charge 0": {"HSE06": 3.34, "HISS": 3.52, "r²SCAN": 3.42}, "at the valence edge": {"HSE06": 2.17, "HISS": 2.13, "r²SCAN": 2.55}, "at mid-gap": {"HSE06": 2.43, "HISS": 2.54, "r²SCAN": 2.65}, "at the conduction edge": {"HSE06": 2.69, "HISS": 2.96, "r²SCAN": 2.75}}}, "reaction_energy_at_mid-gap_eV": {"exchanging atoms with N₂ molecules and H₂ molecules": {"HSE06": -0.95, "HISS": -1.19, "r²SCAN": -1.17}, "from NH₃, giving off 1/2 H₂": {"HSE06": 0.17, "HISS": 0.03, "r²SCAN": -0.18}}, "effect on the gap of In₀.₅Ga₀.₅As": {"bare, it has the charge +1 across the gap, as a fixed charge or an ionised donor; with the passivant, it is neutral across the gap": ["HSE06", "HISS", "r²SCAN"]}, "lowest_held_charges_as_the_Fermi_level_rises_through_that_gap": {"bare": {"HSE06": ["+1"], "HISS": ["+1"], "TASK": ["+1"], "r²SCAN": ["+1"]}, "passivated": {"HSE06": ["0"], "HISS": ["0"], "r²SCAN": ["0"]}}, "charge_transition_levels_eV": {"bare": {"+1/0, which are never the lowest together in HSE06": {"HSE06": 1.17, "HISS": 1.4, "TASK": 1.05, "r²SCAN": 0.87}, "+1/−1": {"HSE06": 1.04, "HISS": 1.29, "TASK": 1.03, "r²SCAN": 0.78}, "0/−1, which are never the lowest together in HSE06": {"HSE06": 0.91, "HISS": 1.18, "TASK": 1.01, "r²SCAN": 0.69}}, "passivated": "No deep level was found."}, "agreement_of_the_functionals": {"spread_of_the_binding_energy_at_mid-gap": "0.22 eV, or 9% of HSE06's binding energy", "all_give_the_reaction_with_the_elements_one_sign": true, "all_give_one_effect_on_the_gap": true}, "bare_at_mid-gap_in_HSE06": [{"charge": "+1", "net_spin_moment_mu_B": 0, "atoms": [{"atom": "Ga2", "bonds_angstrom": {"O118": 1.803, "As9": 2.421, "As10": 2.498}, "bond_angles_degrees": [106.8, 119.2, 129.4], "iao_charge": 0.62, "iao_charge_in_the_clean_stack": 0.48}], "largest_move_of_a_host_atom_angstrom": {"within 5 Å": 0.54, "beyond": 0.13}, "included_correction_for_periodic_images_eV": 0.05}], "passivated_in_HSE06": [{"charge": "0", "net_spin_moment_mu_B": 0, "atoms": [{"atom": "N263", "bonds_angstrom": {"H264": 1.014, "H265": 1.016, "Ga2": 1.932, "Al258": 2.069}, "bond_angles_degrees": [104.3, 104.8, 106.3, 108.5, 114.7, 117.1], "iao_charge": -0.79}, {"atom": "H264", "bonds_angstrom": {"N263": 1.014}, "iao_charge": 0.3}, {"atom": "H265", "bonds_angstrom": {"N263": 1.016}, "iao_charge": 0.28}, {"atom": "Ga2", "bonds_angstrom": {"O118": 1.846, "N263": 1.932, "As9": 2.47, "As10": 2.559}, "bond_angles_degrees": [100.3, 100.4, 101.0, 112.3, 118.5, 122.4], "iao_charge": 0.67, "iao_charge_in_the_clean_stack": 0.48}], "new_bonds_angstrom": {"Ga2–N263": 1.93, "Al258–N263": 2.07, "N263–H264": 1.01, "N263–H265": 1.02}, "largest_move_of_a_host_atom_angstrom": {"within 5 Å": 0.21, "beyond": 0.07}, "included_correction_for_periodic_images_eV": -0.01, "near_atoms_angstrom": {"N263": [0.0, -0.17, -0.36], "H265": [0.14, -1.01, 0.19], "H264": [0.93, 0.19, -0.58], "Ga2": [-1.07, 0.99, 0.75], "Al258": [-0.86, -0.85, -2.12], "O121": [-2.44, -0.81, -1.14], "O262": [0.95, -0.81, -2.75], "O249": [-0.87, 0.96, -2.79], "O118": [-2.61, 1.72, 0.04], "As10": [0.74, 2.4, 1.88], "As9": [-2.05, -0.68, 2.29], "O236": [-0.25, -2.71, -1.86], "In5": [2.54, -2.31, 0.85], "Al142": [0.84, 0.78, -3.37], "Al197": [-3.46, 0.62, -1.02], "O125": [2.49, -2.59, -1.21], "O153": [2.2, 1.74, -2.55], "In1": [-3.17, -2.21, 0.43], "Al190": [1.4, -2.53, -2.72], "As12": [0.78, -3.44, 2.39], "O119": [-1.88, -3.84, 0.19], "Al161": [-0.98, -4.14, -1.29], "Al135": [3.94, 1.34, -2.33]}}], "hydrogen's_vibrations_in_r²SCAN": {"charge": "0", "stretches_with_only_that_bond's_atoms_moving_per_cm": [{"bond": "N263–H265", "length_angstrom": 1.019, "with_H": {"harmonic": 3448, "anharmonic_fundamental": 3293}, "with_D": {"harmonic": 2519, "anharmonic_fundamental": 2436}}]}, "run_times": ["r²SCAN relaxation in our DFT code, 9 runs (261 to 262 atoms): 120 to 683 s each on 16 vCPUs (AMD EPYC).", "search of the defect's forms with the learned potential PET-MAD, 3 runs (261 to 264 atoms): 159 to 288 s each on 16 vCPUs (AMD EPYC, Intel Xeon).", "r²SCAN single point with a search for lower states in our DFT code, 4 runs (261 to 262 atoms): 112 to 195 s each on 32 vCPUs (AMD EPYC).", "r²SCAN rough single points on the proposed forms in our DFT code, 5 runs (261 to 264 atoms): 170 to 377 s each on 16 vCPUs (AMD EPYC, Intel Xeon, Intel Xeon 6975P-C).", "HSE06 relaxation in our DFT code (262 atoms): 330 s on 32 vCPUs (AMD EPYC).", "HSE06 single point with a search for lower states in our DFT code, 4 runs (261 to 262 atoms): 53 to 74 s each on one H200.", "HSE06 relaxation in our DFT code, 4 runs (261 atoms): 25 to 47 s each on one H200.", "HISS single point with a search for lower states in our DFT code, 3 runs (261 atoms): 65 to 90 s each on one H200.", "HISS single point with a search for lower states in our DFT code, 2 runs (262 to 264 atoms): 71 to 74 s each on one H100.", "TASK single point with a search for lower states in our DFT code, 4 runs (261 to 262 atoms): 115 to 219 s each on 32 vCPUs (AMD EPYC).", "r²SCAN relaxation in our DFT code, 7 runs (264 atoms): 15 to 18 s each on one H100.", "relaxations with a learned potential, and not DFT, 2 runs (264 atoms): 9 to 15 s each on one shared H100.", "r²SCAN single point with a search for lower states in our DFT code (264 atoms): 16 s on one H100.", "HSE06 relaxation in our DFT code, 2 runs (264 atoms): 23 s each on one H100.", "HSE06 single point with a search for lower states in our DFT code (264 atoms): 56 s on one H100.", "r²SCAN displacements of hydrogen in our DFT code (264 atoms): 818 s on 16 vCPUs (Intel Xeon 6975P-C)."]}